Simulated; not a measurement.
{"formula": "Sr2Pt2Sn", "space_group": "Immm", "property": "relaxed structure and formation energy", "method": {"name": "r²SCAN", "program": "our DFT code", "known_error": "On alloys and other crystals with few anions or none in our tests, it missed measured formation enthalpies by 0.05 eV per atom and volumes by 1.5% on average. Its competing phases and elements may have used any of our builds. Put on one zero, their energies agreed within 0.13 meV per atom in nine of ten, but about one magnetic run in fifty ended in another state."}, "notes": ["A learned potential took the relaxation's first steps, and DFT finished it. No distortion of lower symmetry was looked for, except any that an order of spins or orbitals brings, so the crystal may be unstable against one.", "The values with spin–orbit coupling rest on a further run, with no atom moved. All the others leave it out. In our tests on six compounds, our DFT code and VASP differed by 0.01 eV per atom on average in the coupling's effect on the formation energy.", "The hull is built from a list of measured and predicted phases of these elements, in the same method. Most of those were relaxed by a learned potential and then loosely by DFT, which in a few left the potential's cell as it was.", "In our tests the cohesive energies of 22 transition metals missed by 0.4 eV per atom on average, and a compound carries its elements' errors in proportion.", "The states at the Fermi level are averaged over about 0.1 eV.", "The formation energy is relative to fcc Sr (ferromagnetic in r²SCAN, unlike the real metal; the moments lower that metal by about 8 meV per Sr atom), fcc Pt and grey Sn.", "r²SCAN puts grey tin, the reference for Sn, about 0.1 eV per atom too far below white tin, the metal (against the real difference in Mehl et al., arXiv:2010.07168). So a metal's formation energy can be about 0.1 eV too high for each Sn atom, as our fit to measured intermetallics also finds, with a wide scatter. That changes its energy above the hull only where elemental Sn is a competing phase."], "structure": {"cell": {"a": 4.517, "b": 5.854, "c": 9.493}, "sites": [["Sr", "4i", 0, 0, 0.3005], ["Pt", "4g", 0, 0.2667, 0], ["Sn", "2b", 0, 0.5, 0.5]], "relaxed_in": "r²SCAN", "before_relaxation": {"source": "a calculated one from the Alexandria database", "space_group": "Immm", "cell": {"a": 4.574, "b": 5.876, "c": 9.517}, "sites": [["Sr", "4i", 0, 0, 0.2999], ["Pt", "4g", 0, 0.2671, 0], ["Sn", "2b", 0, 0.5, 0.5]]}}, "values": {"formation_energy_eV_per_atom": -0.925, "energy_above_hull_meV_per_atom": 31, "cohesive_energy_eV_per_atom": 4.57, "band_gap_eV": 0.0, "states_at_fermi_level_per_eV_per_atom": 0.53, "unenhanced_sommerfeld_coefficient_mJ_per_K2_per_mol_of_atoms": 1.25, "density_g_per_cm3": 9.05, "volume_Å3_per_atom": 25.1, "magnetic_order": "none", "formation_energy_with_spin_orbit_eV_per_atom": -0.891, "band_gap_with_spin_orbit_eV": 0.0, "states_at_fermi_level_with_spin_orbit_per_eV_per_atom": 0.53, "dimensions_of_bonding": 3, "is_polar": false, "nearest_neighbours_Å": {"Pt–Pt": 2.73, "Pt–Sn": 2.75, "Sr–Pt": 3.25}, "neighbours": {"Sr": "6 Pt at 3.25 Å, 4 Sn (2 at 3.49 and 2 at 3.64 Å) and 5 Sr (1 at 3.79 and 4 at 3.82 Å)", "Pt": "2 Pt at 2.73 and 3.12 Å, 2 Sn at 2.75 Å and 6 Sr at 3.25 Å", "Sn": "4 Pt at 2.75 Å and 8 Sr (4 at 3.49 and 4 at 3.64 Å) [icosahedron]"}, "lowest_mixture_of_other_formulas": [{"formula": "Sr3Pt2Sn2", "space_group": "Pbcm", "share_of_atoms": 0.467, "formation_energy_eV_per_atom": -0.925, "structure_is_from": "Alexandria"}, {"formula": "Sr2Pt3", "space_group": "Cmce", "share_of_atoms": 0.333, "formation_energy_eV_per_atom": -0.945, "structure_is_from": "OQMD"}, {"formula": "SrPtSn", "space_group": "Pnma", "share_of_atoms": 0.2, "formation_energy_eV_per_atom": -0.934, "structure_is_from": "the Materials Project"}], "energy_above_that_mixture_meV_per_atom": 9}, "notes_on_the_results": {"notes": ["The crystal lies 31 meV per atom above another structure of this formula, one from OQMD in space group C2/c. That structure has a formation energy of −0.956 eV per atom and 25.1 Å³ per atom, and is listed with 10 atoms in its primitive cell. On its own mesh of k-points, that structure's gap is zero in r²SCAN.", "No lower state came from starting with parallel or opposed spins. The first, coarse run had moments, which died in the relaxation."]}, "run_times": {"relaxation_and_ground_state": ["The learned potential PET-MAD, first guess at the structure, which DFT may not use (5 atoms): 10 s on 4 vCPUs (AMD EPYC).", "Our DFT code, r²SCAN single point, 10 runs: from 7 s (5 atoms, 256 k-points, light settings) to 20 s (10 atoms, 120 k-points, spin-polarised, light settings) on 4 vCPUs (AMD EPYC), summing to 2.1 min.", "Our DFT code, r²SCAN single point, 2 runs (10 atoms, 128 k-points, spin-polarised, light settings): 9 to 10 s each on 16 vCPUs (AMD EPYC).", "Our DFT code, r²SCAN relaxation, 2 runs (5 atoms, 300 k-points, spin-polarised, 5 steps): 9 to 10 s each on 16 vCPUs (AMD EPYC).", "Our DFT code, r²SCAN single point with band energies (5 atoms, 432 k-points, bands at 322 k-points): 9 s on 16 vCPUs (AMD EPYC).", "Our DFT code, r²SCAN single point with density of states (5 atoms, 135 k-points, 1,080-point k-mesh for the density of states): 11 s on 4 vCPUs (AMD EPYC).", "Our DFT code, r²SCAN+SOC single point with density of states (5 atoms, 135 k-points, 1,080-point k-mesh for the density of states): 20 s on 16 vCPUs (AMD EPYC).", "Together these used 28 vCPU-minutes."]}}